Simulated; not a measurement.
{"formula": "Tl3MgCd2F9", "space_group": "P-3m1", "property": "refractive index and optical absorption", "method": {"name": "r²SCAN by independent particles, moved to HSE06's gap, without excitons, local fields, phonons or spin–orbit coupling", "program": "dft", "known_error": "In our tests on 54 crystals with direct gaps over 1.2 eV, it missed the refractive index measured below the gap by 3% on average, while Abbe numbers were about a quarter too high, and absorption near the edge was often only half the measured."}, "notes": ["The onsets share the error of HSE06's gap. In our tests on ten halides of Tl or Pb, HSE06 without spin–orbit coupling missed the measured gap by 0.3 eV on average, either way.", "In our tests on five halides of Tl or Pb, HSE06's gap with the coupling was 0.4 to 1.0 eV narrower than the measured one.", "The remaining notes are on the crystal's structure and ground state.", "Without spin–orbit coupling, the gap in r²SCAN of a halide of Tl or Pb is typically about 10% too narrow.", "With spin–orbit coupling a gap in r²SCAN is usually too narrow, so it needn't be nearer the real one than the gap without."], "caution": "Some of these results are doubtful; see the notes after them.", "values": {"refractive_index_at_long_wavelengths": 1.76, "electronic_permittivity": 3.11, "refractive_index_at_589_nm": 1.8, "birefringence_at_long_wavelengths": 0.001, "birefringence_at_589_nm": 0.001, "abbe_number": 34, "onset_of_direct_absorption_at_1_per_μm_eV": 5.28, "onset_above_band_gap_eV": 0.05, "onset_of_direct_absorption_at_10_per_μm_eV": 5.41, "direct_absorption_at_589_nm_per_μm": 0, "efficiency_of_an_ideal_solar_cell_0.5_μm_thick_by_direct_absorption_percent": 0.0}, "structure": {"cell": {"a": 6.057, "c": 7.425}, "sites": [["Tl", "1a", 0, 0, 0], ["Tl", "2d", "1/3", "2/3", 0.3269], ["Mg", "1b", 0, 0, 0.5], ["Cd", "2d", "1/3", "2/3", 0.8164], ["F", "3e", 0.5, 0, 0], ["F", "6i", 0.1558, 0.8442, 0.6542]], "relaxed_in": "r²SCAN", "starting_structure": "a calculated one from the Alexandria database"}, "ground_state": {"method": "r²SCAN", "program": "dft", "energy_above_hull_meV_per_atom": 0, "magnetic_order": "none"}, "notes_on_the_results": {"notes": ["Every transition is moved up by 0.78 eV, which makes the least direct gap 5.28 eV, as in HSE06. The band gap in HSE06 is 5.23 eV, and without phonons nothing is absorbed between the two.", "The transition across r²SCAN's least direct gap, at L, is allowed: its Kane energy 2|p|²/m is 3.29 eV, as a mean over polarisations.", "Up to 12 eV, the mean ε₂, smoothed by 0.1 eV, has peaks of 4.0 at 7.9 eV and 5.7 at 9.0 eV.", "Spin–orbit coupling, which is left out, narrows the least direct gap by 0.16 eV, and may move the onsets by as much."]}, "run_times": {"this_property": ["HSE06 single point with band energies (15 atoms, 18 k-points, bands at 2 k-points): 10 s on 16 vCPUs (AMD EPYC).", "r²SCAN single point with independent-particle optics (15 atoms, 100 k-points, 125 bands, k·p interpolation between the k-points): 32 s on 4 vCPUs (AMD EPYC).", "r²SCAN single point with independent-particle optics (15 atoms, 100 k-points, 1 k-point for the optics, 28 empty bands): 13 s on 4 vCPUs (AMD EPYC).", "Together these used 5.7 vCPU-minutes."]}}